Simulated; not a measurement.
{"formula": "NaPuMoO4(SO4)", "space_group": "I-4", "property": "relaxed structure and formation energy", "method": {"name": "r²SCAN", "program": "dft", "known_error": "On compounds of Pa to Cm in our tests, with or without rVV10, it missed over 50 measured formation enthalpies by 0.07 to 0.08 eV per atom and 147 volumes by 2.2% on average."}, "notes": ["A learned potential took the relaxation's first steps, and DFT finished it. No distortion of lower symmetry was looked for, except any that an order of spins or orbitals brings, so the crystal may be unstable against one.", "The values with spin–orbit coupling rest on a further run, with no atom moved and the spins started along c. All the others leave it out. With Pa to Cm we haven't tested the coupling's effect on the formation energy against measurement, and it can differ much between functionals and between programs.", "The hull is built from a list of measured and predicted phases of these elements, in the same method. Most of those were relaxed by a learned potential and then loosely by DFT, which in a few left the potential's cell as it was.", "In our tests the cohesive energies of 22 transition metals missed by 0.4 eV per atom on average, and a compound carries its elements' errors in proportion.", "In our tests the cohesive energies of Th to Cm missed by up to 1 eV per atom.", "The density takes Pu's mass number as 244.", "A label such as O1 counts that element's sites, in the structure's order.", "Our list of phases has no other structure of this formula, so none was compared.", "A partly filled 5f shell has several states in r²SCAN, and a calculation can end in one that is up to 0.1 eV per atom above the lowest, with another gap and another ranking of the magnetic orders.", "The moments on plutonium are the spins alone, without the orbital moment, which opposes the spin and is usually as large or larger. The real moments on plutonium, and their order, may be quite different, or they may vanish. With five 5f electrons plutonium's real moment is about 1 μB at most, and with six it is zero, so a larger spin here doesn't mean a larger real moment.", "Plutonium has no stable isotope, so this crystal is radioactive.", "r²SCAN can choose the wrong magnetic order, or give one to a crystal that really has none."], "caution": "Some of these results are doubtful; see the notes after them.", "structure": {"cell": {"a": 5.123, "c": 11.654}, "sites": [["Na", "2a", 0, 0, 0], ["Pu", "2c", 0, 0.5, 0.25], ["Mo", "2b", 0, 0, 0.5], ["S", "2d", 0, 0.5, 0.75], ["O", "8g", 0.126, 0.2601, 0.4164], ["O", "8g", 0.1297, 0.7025, 0.8215]], "relaxed_in": "r²SCAN", "before_relaxation": {"source": "a calculated one from the Open Quantum Materials Database", "space_group": "I-4", "cell": {"a": 5.091, "c": 11.587}, "sites": [["Na", "2a", 0, 0, 0], ["Pu", "2c", 0, 0.5, 0.25], ["Mo", "2b", 0, 0, 0.5], ["S", "2d", 0, 0.5, 0.75], ["O", "8g", 0.1334, 0.2636, 0.4163], ["O", "8g", 0.1335, 0.7027, 0.8223]]}}, "values": {"formation_energy_eV_per_atom": -2.324, "energy_above_hull_meV_per_atom": 4, "cohesive_energy_eV_per_atom": 5.29, "band_gap_eV": 0.51, "gap_is_direct": true, "least_direct_gap_eV": 0.51, "density_g_per_cm3": 5.68, "volume_Å3_per_atom": 12.74, "magnetic_order": "ferromagnetic", "kind_of_order_is_decided_in_this_method": false, "net_moment_μB_per_formula_unit": 5.0, "formation_energy_with_spin_orbit_eV_per_atom": -2.313, "band_gap_with_spin_orbit_eV": 0.44, "dimensions_of_bonding": 3, "is_polar": false, "nearest_neighbours_Å": {"S–O": 1.49, "Mo–O": 1.77, "Pu–O": 2.38, "Na–O": 2.48}, "neighbours": {"Na": "8 O (4 at 2.48 and 4 at 2.66 Å) [NaO₈ triangular dodecahedron]", "Pu": "8 O (4 at 2.38 and 4 at 2.57 Å) [PuO₈ triangular dodecahedron]", "Mo": "4 O at 1.77 Å [MoO₄ tetrahedron]", "S": "4 O at 1.49 Å", "O1": "1 Mo at 1.77 Å, 1 Pu at 2.38 Å and 1 Na at 2.48 Å", "O2": "1 S at 1.49 Å, 1 Pu at 2.57 Å and 1 Na at 2.66 Å"}, "shortest_distances_of_other_pairs_Å": {"Na–Mo": 3.62, "Na–Pu": 3.88, "Pu–Mo": 3.88}, "lowest_mixture_of_other_formulas": [{"formula": "Mo4O11", "space_group": "P2_1/c", "share_of_atoms": 0.309, "formation_energy_eV_per_atom": -2.113, "structure_is_from": "OQMD"}, {"formula": "Na2SO4", "space_group": "Fddd", "share_of_atoms": 0.292, "formation_energy_eV_per_atom": -1.969, "structure_is_from": "the Materials Project"}, {"formula": "Pu2(SO4)3", "space_group": "C2/c", "share_of_atoms": 0.226, "formation_energy_eV_per_atom": -2.158, "structure_is_by_analogy": true}, {"formula": "PuO2", "space_group": "Fm-3m", "share_of_atoms": 0.17, "formation_energy_eV_per_atom": -3.581, "structure_is_from": "the Materials Project"}, {"formula": "MoS2", "space_group": "P6_3/mmc", "share_of_atoms": 0.003, "formation_energy_eV_per_atom": -0.977, "structure_is_from": "the Materials Project"}], "energy_above_that_mixture_meV_per_atom": 4}, "notes_on_the_results": {"notes": ["Through its 8 O, Na shares edges with 4 Pu, and corners with 4 Mo and 4 S. Through its 8 O, Pu shares edges with 4 Na, and corners with 4 Mo and 4 S. Through its 4 O, Mo shares corners with 4 Na and 4 Pu. Through its 4 O, S shares corners with 4 Na and 4 Pu.", "The formation energy is relative to bcc Na, distorted δ-Pu (not its usual form, antiferromagnetic in r²SCAN, unlike the real metal), bcc Mo, orthorhombic S₈ and O₂ molecules.", "The magnetic order is undecided, since the lowest states are too close to rank with confidence.", "The gap depends on the order: in r²SCAN and on the same k-points, another state, with opposed spins and no net moment, has a gap that is 0.16 eV wider.", "A distortion to a lower symmetry strains the crystal by up to 0.4% and shifts atoms by up to 0.01 Å, which is averaged out in the structure that is given.", "The band gap is direct, at Γ. Both edges of the gap belong to the majority spin. r²SCAN puts the filled 5f levels of plutonium too high and the empty ones too low, so the real gap may be much wider than r²SCAN's, as it was by 1.5 to 2 eV in our tests of three dioxides.", "Spin–orbit coupling changes the gap by at most a third, and on average narrows the direct gaps by under a third of the least one, so the bands are taken not to be inverted by it."]}, "run_times": {"relaxation_and_ground_state": ["The learned potential PET-OMat, first guess at the structure, which DFT may not use (12 atoms): 10 s on 4 vCPUs (AMD EPYC).", "r²SCAN single point, 7 runs (12 atoms, spin-polarised): from 49 s to 2.5 min (both of those: 128 k-points, light settings) on 4 vCPUs (Intel Xeon), summing to 10 min.", "r²SCAN single point, 11 runs (spin-polarised): from 33 s (24 atoms, 100 k-points, light settings) to 5.2 min (24 atoms, 140 k-points) on 16 vCPUs (Intel Xeon), summing to 18 min.", "r²SCAN relaxation, 5 runs (spin-polarised): from 47 s (12 atoms, 128 k-points, 7 steps) to 7.3 min (24 atoms, 80 k-points, 2 steps) on 16 vCPUs, summing to 18 min.", "r²SCAN single point with band energies, 2 runs (12 atoms, 256 k-points, spin-polarised): 2.2 min (bands at 5 k-points) and 2.5 min (bands at 222 k-points) on 16 vCPUs (Intel Xeon).", "r²SCAN single point with band energies (12 atoms, 75 k-points, bands at 18 k-points, spin-polarised): 2.0 min on 4 vCPUs (Intel Xeon).", "r²SCAN+SOC single point with band energies, 2 runs (12 atoms, 75 k-points): 5.5 min (bands at 18 k-points) and 5.6 min (with a search for the band edges over many further k-points) on 16 vCPUs (Intel Xeon).", "Together these used 15 vCPU-hours."]}}